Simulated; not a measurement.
{"material": "amorphous Ni₆₀Nb₄₀", "nominal_atomic_percent": {"Nb": 40, "Ni": 60}, "how_its_cells_were_made": "The learned potential PET-MAD-S 1.6 cooled 6 melts of about 100 atoms (starting temperature 1800 to 2200 K) at 14 to 18 K/ps, with its pressure corrected to DFT's, to 45% of their starting temperature, and then to 300 K in a few ps. VASP, in r²SCAN at one k-point, without spin, then relaxed each glass's atoms and volume at 0 K. So fast a quench leaves more disorder than a real glass has, and the composition may really crystallise or unmix.", "cell": "Number 3 of 6. One cell's values scatter about the glass's.", "atoms_in_the_cell": {"Nb": 40, "Ni": 60}, "structure": {"method": "A learned potential's quench, relaxed in r²SCAN by VASP.", "cubic_cell_side_angstrom": 11.047, "positions_angstrom": {"Nb": [[5.73, 0.79, 5.11], [1.8, 9.46, 5.79], [9.6, 9.05, 5.92], [10.2, 10.13, 8.59], [7.52, 10.67, 7.39], [6.2, 1.7, 9.99], [5.96, 1.85, 1.97], [8.86, 2.3, 0.12], [10.03, 2.94, 2.85], [1.93, 7.57, 1.51], [7.16, 7.91, 7.57], [1.9, 10.36, 8.64], [6.41, 3.42, 4.41], [3.68, 4.96, 7.5], [6.18, 5.94, 5.78], [0.59, 4.25, 7.03], [4.33, 9.08, 2.23], [9.05, 4.61, 5.05], [9.2, 6.22, 2.76], [3.64, 2.4, 0.49], [10.74, 0.08, 4.12], [0.62, 3.14, 0.33], [2.85, 6.61, 9.98], [10.85, 1.84, 8.6], [4.8, 4.67, 2.25], [5.9, 7.97, 10.76], [2.02, 6.45, 5.82], [9.97, 7.33, 9.61], [7.46, 10.39, 0.91], [6.49, 8.84, 4.93], [9.13, 5.07, 0.34], [0.18, 7.94, 3.85], [2.36, 10.68, 0.57], [6.7, 3.28, 7.12], [1.85, 3.39, 2.89], [5.04, 4.77, 10.14], [4.69, 9.56, 7.45], [8.9, 5.69, 7.57], [8.91, 9.24, 2.87], [2.38, 1.15, 4.72]], "Ni": [[0.93, 6.15, 8.36], [4.12, 2.74, 8.81], [3.79, 0.56, 2.61], [7.85, 3.84, 2.39], [2.24, 3.72, 5.33], [0.62, 5.77, 10.73], [2.83, 8.01, 4.02], [4.14, 2.67, 3.64], [7.56, 6.39, 9.83], [1.07, 8.59, 10.27], [9.86, 0.52, 1.64], [0.02, 2.54, 5.19], [4.79, 6.91, 3.61], [10.61, 6.61, 6.06], [2.04, 10.05, 3.22], [8.56, 0.16, 10.01], [10.31, 4.22, 9.32], [3.99, 0.35, 9.47], [6.64, 3.66, 0.42], [0.11, 0.4, 10.69], [6.31, 5.47, 8.13], [6.64, 7.99, 2.39], [4.31, 7.59, 5.99], [8.04, 1.26, 2.94], [2.03, 4.11, 9.41], [2.16, 2.42, 7.46], [2.03, 1.64, 9.78], [8.5, 2.15, 5.12], [2.67, 4.87, 0.82], [4.09, 10.02, 4.7], [9.34, 3.24, 7.11], [0.29, 9.69, 1.77], [6.75, 5.93, 1.11], [8.06, 10.81, 4.79], [5.0, 10.88, 0.56], [8.28, 7.75, 0.67], [7.81, 3.99, 9.34], [2.7, 7.94, 7.85], [3.65, 9.0, 10.19], [0.41, 5.28, 1.96], [9.81, 9.5, 0.1], [8.24, 1.76, 8.44], [6.17, 10.47, 3.02], [1.17, 1.1, 2.21], [9.59, 0.7, 6.53], [0.83, 0.53, 6.62], [4.18, 4.84, 4.81], [0.34, 5.01, 4.33], [3.39, 0.48, 6.81], [0.37, 8.27, 7.6], [8.41, 7.14, 4.99], [4.31, 6.77, 1.09], [5.49, 1.09, 7.67], [8.02, 8.92, 9.61], [6.91, 5.79, 3.51], [6.03, 10.21, 9.5], [4.32, 2.73, 6.14], [4.83, 7.23, 8.52], [2.53, 5.78, 3.22], [10.59, 7.46, 1.11]]}}, "density": {"method": "The volume that VASP's r²SCAN gave after the learned potential's quench.", "known_error": "Against 31 measured amorphous metals it was 3% high on average, and its root-mean-square error in a change was 9%.", "g_per_cm3": 8.92}, "resistivity": {"method": "Calculated by the Kubo–Greenwood formula, in r²SCAN without spin, by our plane-wave PAW DFT code, at 500 eV on a shifted 3×3×3 mesh. The formula's delta function is broadened to a half-width of 0.1 eV at 1/e of its height. The conductivity is averaged over the axes. The structure is VASP's relaxed one, with no thermal motion, so the temperature enters only by the Fermi function. Spin–orbit coupling, localisation beyond the cell, and a real sample's impurities, voids and surfaces are left out.", "known_error": "It narrowly missed our bar on 93 measured amorphous metals with under 40% of Mn, Fe and Co. It was about 10% low on average, and the root-mean-square error of the logarithm was 26% (32% among films), against 53% for one constant. By a split made afterwards, the 71 that are based on transition metals give 21% against 28%, with 83% of clearly different pairs in the right order, where our bar is 85%. All ten that measure over 300 µΩ cm came out at 0.4 to 0.7 of that. Only one of the 93 held nitrogen, and none was a boride or phosphide of an early transition metal.", "at_300_k_microohm_cm": 140.0, "at_other_broadenings_microohm_cm": {"0.05 eV": 142.0, "0.2 eV": 136.0, "0.4 eV": 132.0}, "notes_on_the_results": {"cautions": ["Among the checked alloys that were calculated at 100 to 200 µΩ cm, one constant did as well as this method (22%), so a small difference from another such alloy may not be real."]}}, "density_of_states": {"method": "Our sums over the same levels, in r²SCAN without spin, by our plane-wave PAW DFT code, each broadened by exp(−x²/s²) with s = 0.15 eV, and counting both spins.", "known_error": "It wasn't checked against measurements. A measured Sommerfeld coefficient is larger than the bare one, by the electrons' coupling to vibrations and spins.", "at_the_fermi_level_per_ev_and_atom": 0.93}, "run_times": ["r²SCAN ground state and Kubo–Greenwood sums in our DFT code (100 atoms): 287 s on 16 vCPUs (AMD EPYC)."]}